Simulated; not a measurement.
{"material": "amorphous Zr₇₀P₂₄Ta₆", "family": "amorphous metals", "design": {"base": "Zr", "second": "Ta", "second_percent": 6, "third": "P", "third_percent": 24, "fourth": null, "fourth_percent": 0}, "nominal_atomic_percent": {"P": 24.0, "Ta": 6.0, "Zr": 70.0}, "method": "One cell of this glass, which learned potentials quenched from the melt and DFT then relaxed. One cell's values scatter about the glass's. So fast a quench leaves more disorder than a real glass has, and the composition may really crystallise or unmix. VASP then calculated the cells in r²SCAN at one k-point, without spin. A cell counts as relaxed if no force is over 0.15 eV/Å. For the moduli, our DFT code relaxed the atoms of this cell further, to a tolerance of 0.01 eV/Å, in r²SCAN at one k-point, at VASP's volume and with spin treated as in VASP. No atom moved by more than 0.04 Å. Our DFT code then relaxed the atoms again under each of six strains, at ±1%. A cell gives no moduli if an atom then moves by over 0.15 Å. One k-point is coarse for a metal, so a finer mesh could move the moduli either way. The moduli are Voigt's averages, an upper bound. Neighbours are counted within the mean of their solid-angle shells (but within 0.4 Å of the sum of their covalent radii for a pair of B or P with B, Si, P or Ge), and their means are over the atoms. The mean bond length averages each kind of bond's median. The formation energy is from the elements' crystals and molecules, whose runs had their own cutoff and k-meshes, with no correction.", "check_against_measurements": {"summary": "Against measurements on amorphous metals, this method's mean error, and its root-mean-square error in a change, were: density 3% high and 9% (31 cases); Young's modulus 9% low and 17% (58 cases, and 2 with no value). Over amorphous materials of all sorts, they were 1% high and 2% for 50 bond lengths, and 1% high and 13% for 53 coordination numbers. No formation energy or thermal conductivity was compared. Magnetisations were compared almost only for alloys rich in Fe, Co and Ni. The spins start parallel, so a dilute alloy can keep a moment here and really be no ferromagnet, as Co₄₅Y₅₅ did, with 0.12 T. Moduli for which DFT relaxed the atoms under strain, as here, weren't compared with measurements. In those that were, a learned potential proposed how the atoms shift, which relaxes them less fully, and so gives stiffer values. So this record's method is probably further below measured moduli, on average, than that comparison shows.", "properties": {"density": {"bar": "missed, with an error in a change of 9%, against a bar of 5.5% and 80% for predicting no change", "least_change_taken_as_resolved": "10%"}, "Young's modulus": {"bar": "unchecked", "least_change_taken_as_resolved": "22%"}}}, "atoms_in_the_cell": {"P": 24, "Ta": 6, "Zr": 70}, "density_g_per_cm3": 6.761, "youngs_modulus_gpa": 104.406, "mean_coordination": 11.86, "mean_bond_length_angstrom": 3.069, "formation_energy_ev_per_atom": -0.675, "bulk_modulus_gpa": 117.857, "shear_modulus_gpa": 38.601, "failures": [], "structure_from_the_learned_potential": {"cubic_cell_side_angstrom": 12.645, "positions_angstrom": {"P": [[12.035, 9.964, 1.078], [4.178, 6.292, 8.567], [9.996, 6.677, 7.227], [3.325, 9.473, 9.768], [3.741, 9.557, 2.217], [9.701, 10.256, 4.286], [3.417, 4.036, 5.732], [6.957, 11.364, 0.982], [7.136, 0.497, 7.379], [5.725, 7.781, 12.281], [1.06, 0.115, 3.158], [0.688, 7.043, 12.344], [5.913, 1.434, 3.864], [10.997, 2.062, 5.319], [3.505, 3.819, 2.342], [3.543, 0.186, 12.565], [0.514, 10.514, 6.056], [10.462, 2.164, 1.691], [8.691, 8.152, 1.109], [6.914, 4.405, 0.798], [6.5, 8.815, 7.141], [10.007, 10.58, 8.497], [1.331, 4.261, 10.295], [6.164, 7.005, 3.804]], "Ta": [[3.593, 7.645, 3.962], [1.0, 8.186, 5.045], [12.251, 10.64, 3.609], [2.26, 6.267, 6.586], [8.159, 2.622, 8.303], [8.178, 1.733, 5.267]], "Zr": [[8.255, 12.306, 9.654], [9.861, 3.823, 3.79], [12.62, 2.676, 3.212], [4.721, 12.134, 2.269], [10.358, 1.951, 10.185], [6.337, 4.781, 8.909], [4.873, 5.213, 11.287], [0.336, 2.266, 8.89], [2.988, 12.084, 10.076], [5.62, 7.992, 9.749], [4.631, 10.306, 12.165], [5.184, 12.425, 5.739], [3.071, 2.379, 11.035], [4.927, 5.981, 1.619], [9.526, 10.547, 1.619], [5.975, 0.147, 11.653], [2.104, 6.853, 9.98], [0.608, 0.3, 11.321], [7.426, 11.715, 3.615], [11.902, 0.009, 1.162], [8.063, 4.901, 6.22], [10.718, 10.912, 11.214], [9.248, 5.231, 9.422], [11.571, 6.067, 5.095], [6.365, 8.878, 1.903], [3.124, 4.049, 8.376], [2.046, 1.767, 1.294], [2.158, 4.864, 0.246], [7.779, 2.151, 2.125], [7.842, 6.422, 11.884], [12.441, 2.82, 12.307], [8.471, 8.398, 8.68], [11.962, 5.483, 1.64], [4.97, 2.513, 0.8], [11.293, 8.267, 9.504], [0.355, 0.423, 5.69], [7.396, 2.898, 11.222], [5.268, 6.178, 6.191], [12.495, 11.577, 8.588], [10.126, 0.495, 7.325], [5.643, 10.941, 8.676], [10.189, 0.316, 3.668], [1.892, 11.099, 1.166], [7.756, 9.734, 11.648], [5.854, 4.152, 3.732], [12.584, 5.708, 8.136], [5.673, 2.791, 6.396], [5.364, 1.575, 9.096], [1.1, 8.157, 2.144], [9.027, 0.436, 12.633], [3.227, 7.852, 0.045], [8.292, 6.023, 2.492], [3.809, 8.624, 7.128], [2.758, 11.3, 7.266], [1.107, 8.88, 8.048], [0.934, 9.593, 11.304], [5.503, 9.591, 4.79], [2.546, 10.706, 4.295], [11.757, 5.314, 11.066], [9.604, 4.111, 0.26], [10.952, 9.176, 6.394], [10.83, 7.913, 12.482], [1.964, 5.313, 3.693], [3.118, 1.828, 4.185], [8.135, 10.868, 6.482], [10.71, 8.088, 3.054], [2.84, 1.452, 7.292], [0.784, 3.556, 6.038], [8.317, 7.948, 5.199], [10.561, 3.71, 7.199]]}}, "structure_relaxed_by_dft": {"cubic_cell_side_angstrom": 12.636, "positions_angstrom": {"P": [[12.023, 10.019, 1.019], [4.163, 6.295, 8.558], [10.008, 6.64, 7.219], [3.32, 9.542, 9.64], [3.746, 9.565, 2.234], [9.678, 10.242, 4.263], [3.413, 3.994, 5.71], [6.931, 11.261, 0.951], [7.128, 0.516, 7.384], [5.747, 7.781, 12.282], [0.993, 0.116, 3.132], [0.715, 7.049, 12.328], [5.871, 1.502, 3.865], [11.005, 2.039, 5.318], [3.483, 3.746, 2.281], [3.624, 0.168, 12.622], [0.442, 10.51, 6.045], [10.366, 2.154, 1.777], [8.699, 8.088, 1.071], [6.957, 4.472, 0.616], [6.495, 8.839, 7.056], [9.894, 10.555, 8.503], [1.354, 4.251, 10.259], [6.208, 6.964, 3.835]], "Ta": [[3.678, 7.565, 3.887], [1.129, 8.233, 5.029], [12.209, 10.605, 3.584], [2.29, 6.249, 6.532], [8.151, 2.663, 8.3], [8.227, 1.754, 5.32]], "Zr": [[8.222, 12.363, 9.67], [10.001, 3.943, 3.869], [12.603, 2.672, 3.142], [4.767, 12.067, 2.304], [10.308, 1.967, 10.262], [6.324, 4.764, 8.943], [4.895, 5.209, 11.298], [0.363, 2.243, 8.869], [2.948, 12.15, 10.135], [5.609, 8.011, 9.729], [4.581, 10.225, 12.127], [5.131, 12.426, 5.733], [3.11, 2.402, 11.062], [5.002, 5.884, 1.645], [9.504, 10.487, 1.586], [5.973, 0.056, 11.583], [2.148, 6.896, 10.016], [0.508, 0.279, 11.239], [7.413, 11.786, 3.55], [11.82, 0.058, 1.148], [8.04, 4.882, 6.15], [10.695, 10.915, 11.222], [9.255, 5.188, 9.414], [11.702, 6.15, 5.183], [6.389, 8.837, 1.92], [3.133, 4.039, 8.349], [2.042, 1.72, 1.277], [2.165, 4.819, 0.232], [7.778, 2.519, 2.345], [7.901, 6.448, 11.744], [12.479, 2.817, 12.288], [8.431, 8.295, 8.595], [12.014, 5.559, 1.641], [5.083, 2.481, 0.823], [11.245, 8.255, 9.54], [0.35, 0.409, 5.686], [7.429, 2.891, 11.166], [5.446, 6.321, 6.301], [12.436, 11.471, 8.582], [10.139, 0.483, 7.379], [5.598, 10.944, 8.66], [10.109, 0.279, 3.704], [1.877, 11.115, 1.144], [7.751, 9.68, 11.575], [5.55, 4.224, 3.904], [12.611, 5.624, 8.167], [5.669, 2.768, 6.409], [5.372, 1.608, 9.127], [1.08, 8.271, 2.132], [8.852, 0.487, 0.221], [3.271, 7.718, 0.193], [8.282, 5.972, 2.46], [3.785, 8.6, 7.095], [2.657, 11.165, 7.32], [0.976, 8.653, 7.945], [0.992, 9.594, 11.258], [5.444, 9.646, 4.731], [2.523, 10.791, 4.274], [11.77, 5.27, 11.08], [9.648, 4.138, 0.296], [10.905, 9.18, 6.414], [10.857, 7.892, 12.454], [1.999, 5.32, 3.627], [3.087, 1.775, 4.172], [8.105, 10.901, 6.446], [10.698, 8.057, 3.037], [2.895, 1.407, 7.243], [0.779, 3.54, 6.038], [8.345, 7.937, 5.136], [10.553, 3.746, 7.172]]}}, "run_times": ["tight r²SCAN relaxation in our DFT code, 6 runs (100 atoms): 27 to 47 s each on 16 vCPUs (AMD EPYC).", "r²SCAN relaxations in our DFT code at a strain of each sign, 21 runs (100 atoms): 45 to 247 s each on 16 vCPUs (AMD EPYC, Intel Xeon)."]}